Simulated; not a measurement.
{"subject": "Segregation of Cl in place of Ru to the coincidence interface of RuAl(110) with Ti(0001)", "series": ["Guests in place of Ru at the coincidence interface of RuAl(110) with Ti(0001), in which the guest changes", "Cl in place of Ru at the interfaces of RuAl (CsCl type), in which the other material or the faces that meet changes"], "method": "Plane-wave PAW r²SCAN, at a cutoff of 450 eV, with no spin–orbit coupling, zero-point energy or entropy. The periodic cell has 192 sites and one guest for every 1.26 nm² of the interface, 9.9 Å from its images. Its size is fixed, and its second interface, whose atoms are held, is 12.8 Å away across the RuAl. The learned potential PET-MAD proposed forms at the interface from 85 starts. r²SCAN relaxed 9 of those forms, mostly the likeliest to be lowest. The perfect crystal, in a cell of 128 sites, was searched likewise. Throughout, the perfect crystal included, the guest replaces one Ru atom. It may prefer another sort of site, which isn't compared here. A guest beside a vacancy wasn't tried, and a large one may lie lower there. Nor was it tried on the sites of the Ti or inside that, where it may lie lower. Relaxations ran to 0.015 eV/Å, looser than the program's default, on 3 k-points with a Gaussian smearing of 0.25 eV. Each energy is a single point on 20 k-points, at a smearing of 0.15 eV, with a search for lower electronic states, extrapolated to no smearing. In those the program solves a few k-points and interpolates to the rest, which isn't its default, and the search's trials take a coarser mesh. The other cells' meshes are about as dense. The other methods are such single points on r²SCAN's lowest structures, scaled to their own volume of RuAl: PBEsol (390 eV, lengths × 0.9975) and RPBE (390 eV, lengths × 1.0131). Neighbours are an element's atoms up to 1.25 times as far as its nearest. A Bader charge is left out where the program warned that the basins are ill-defined. A segregation energy is a form's energy less that of the guest's lowest form in the perfect crystal, so a negative one means that the interface binds it. Whether the guest would dissolve or precipitate isn't tested.", "known_errors": "In our tests on 6 cases at interfaces, twice the area moved the lowest segregation energy by 0.04 eV on average (8% of the mean size, and at most 0.11 eV), and the change in the work of separation by 0.07 eV on average (8% of the mean size, and at most 0.18 eV). Harder searches on other potentials found a form over 0.05 eV lower, in the bulk or at the interface, in none of 20 random cases, and on the faces in 4 of 20. None of those tests had a compound wire or SiO2. ", "lab_check": "Too few measurements could be compared to pass or fail our segregation energies at interfaces. Against the only one, a loosely measured enthalpy at Al's interface with Al₂O₃, r²SCAN bound the guest too weakly, by 57% of the measured size.", "clean_interface": {"method": "r²SCAN", "surface_cells_of_wire_and_partner": [10, 18], "angle_between_their_shortest_lattice_vectors_deg": 5.3, "wire_strain_percent": 0, "partner_principal_strains_percent": [-2.2, -4.2], "wire_thickness_A": 12.8, "partner_thickness_A": 9.5, "wire_atoms_in_a_full_layer": 20, "wire_atoms_added_at_the_interface": 0, "wires_outer_layers": [{"atoms": 20, "spacing_from_the_partners_first_layer_A": 2.24}], "pairs_across_the_interface": {"Al-Ti": {"shortest_A": 2.73, "within_3.37_A": {"pairs_per_nm2": 25.4, "mean_A": 2.95}}, "Ru-Ti": {"shortest_A": 2.46, "within_3.67_A": {"pairs_per_nm2": 31.8, "mean_A": 2.91}}}, "work_of_separation_J_m2": 4.82, "work_of_parting_one_layer_within_the_wire_J_m2": 4.22, "found_by": "learned potentials' searches over translations and the number of the wire's formula units, with the lowest forms relaxed in r²SCAN. The orientation and termination were chosen, and the interface was kept sharp."}, "doubts": ["Some of these results are doubtful; see the notes after them."], "in_the_perfect_crystal": [{"form": "in place of Ru", "r²SCAN": {"site_without_the_guest": {"neighbours": "8 Al at a mean 2.58 Å and 6 Ru at a mean 2.98 Å", "Voronoi_volume_A3": 13.3}, "guest_off_that_site_A": 0.55, "guest_to_neighbours_A": {"Al": [2.36, 2.66, 2.66, 2.68, 2.94], "Ru": [2.63, 2.65, 2.65]}, "guest_Voronoi_volume_A3": 14.9, "largest_move_of_the_host_A": 0.32, "guest_Bader_charge_e": -0.89, "guest_Hirshfeld_moment_muB": 0.0}, "PBEsol": {"guest_Hirshfeld_moment_muB": 0.0}, "RPBE": {"guest_Hirshfeld_moment_muB": 0.0}}], "at_the_interface": [{"form": "in place of Ru, 0.4 Å from the plane", "such_places_per_nm2": 0.79, "r²SCAN": {"site_without_the_guest": {"neighbours": "2 Ti at a mean 2.51 Å, 6 Al at a mean 2.65 Å and 4 Ru at a mean 3.07 Å", "Voronoi_volume_A3": 14.1}, "guest_off_that_site_A": 0.83, "guest_to_neighbours_A": {"Ti": [2.35, 2.4, 2.44], "Ru": [2.46], "Al": [2.61, 2.63, 3.08, 3.11, 3.16]}, "guest_Voronoi_volume_A3": 15.2, "largest_move_of_the_host_A": 0.23, "guest_Hirshfeld_moment_muB": 0.0, "segregation_energy_eV": -1.28}, "PBEsol": {"guest_Hirshfeld_moment_muB": 0.0}, "RPBE": {"guest_Hirshfeld_moment_muB": 0.0}}, {"form": "in place of Ru, 0.4 Å from the plane", "such_places_per_nm2": 0.79, "r²SCAN": {"site_without_the_guest": {"neighbours": "3 Ti at a mean 2.66 Å, 6 Al at a mean 2.66 Å and 4 Ru at a mean 3.08 Å", "Voronoi_volume_A3": 14.2}, "guest_off_that_site_A": 0.75, "guest_to_neighbours_A": {"Ti": [2.38, 2.39, 2.4], "Ru": [2.5], "Al": [2.6, 2.69, 3.06, 3.11, 3.16]}, "guest_Voronoi_volume_A3": 15.3, "largest_move_of_the_host_A": 0.28, "guest_Hirshfeld_moment_muB": 0.0, "segregation_energy_eV": -1.27}}, {"form": "in place of Ru, 0.4 Å from the plane", "such_places_per_nm2": 0.79, "r²SCAN": {"site_without_the_guest": {"neighbours": "2 Ti at a mean 2.51 Å, 6 Al at a mean 2.65 Å and 4 Ru at a mean 3.07 Å", "Voronoi_volume_A3": 14.1}, "guest_off_that_site_A": 0.88, "guest_to_neighbours_A": {"Ti": [2.31, 2.4, 2.53], "Ru": [2.44], "Al": [2.49, 2.71, 3.06, 3.11]}, "guest_Voronoi_volume_A3": 15.2, "largest_move_of_the_host_A": 0.23, "guest_Hirshfeld_moment_muB": 0.0, "segregation_energy_eV": -1.2}}, {"form": "in place of Ru, 0.4 Å from the plane (the roomiest site)", "such_places_per_nm2": 0.79, "r²SCAN": {"site_without_the_guest": {"neighbours": "3 Ti at a mean 2.68 Å, 6 Al at a mean 2.65 Å and 4 Ru at a mean 3.08 Å", "Voronoi_volume_A3": 14.2}, "guest_off_that_site_A": 0.78, "guest_to_neighbours_A": {"Ti": [2.4, 2.42, 2.42], "Ru": [2.47], "Al": [2.56, 2.67, 3.07, 3.08, 3.18]}, "guest_Voronoi_volume_A3": 15.3, "largest_move_of_the_host_A": 0.26, "guest_Hirshfeld_moment_muB": 0.0, "segregation_energy_eV": -1.19}}, {"form": "in place of Ru, 0.4 Å from the plane", "such_places_per_nm2": 0.79, "r²SCAN": {"site_without_the_guest": {"neighbours": "3 Ti at a mean 2.68 Å, 6 Al at a mean 2.64 Å and 4 Ru at a mean 3.05 Å", "Voronoi_volume_A3": 14.0}, "guest_off_that_site_A": 0.76, "guest_to_neighbours_A": {"Ti": [2.36, 2.4, 2.41], "Ru": [2.53], "Al": [2.57, 2.75, 3.01, 3.13, 3.15]}, "guest_Voronoi_volume_A3": 15.3, "largest_move_of_the_host_A": 0.45, "guest_Hirshfeld_moment_muB": 0.0, "segregation_energy_eV": -1.12}}, {"form": "in place of Ru, 0.4 Å from the plane", "such_places_per_nm2": 0.79, "r²SCAN": {"site_without_the_guest": {"neighbours": "3 Ti at a mean 2.70 Å, 6 Al at a mean 2.64 Å and 4 Ru at a mean 3.05 Å", "Voronoi_volume_A3": 14.0}, "guest_off_that_site_A": 0.75, "guest_to_neighbours_A": {"Ti": [2.4, 2.41, 2.45], "Ru": [2.5], "Al": [2.55, 2.72, 3.01, 3.11, 3.15]}, "guest_Voronoi_volume_A3": 15.3, "largest_move_of_the_host_A": 0.45, "guest_Hirshfeld_moment_muB": 0.0, "segregation_energy_eV": -1.04}}, {"form": "in place of Ru, 3.3 Å from the plane (the tightest site)", "such_places_per_nm2": 0.79, "r²SCAN": {"site_without_the_guest": {"neighbours": "8 Al at a mean 2.57 Å and 6 Ru at a mean 3.01 Å", "Voronoi_volume_A3": 13.1}, "guest_off_that_site_A": 0.58, "guest_to_neighbours_A": {"Al": [2.32, 2.63, 2.66, 2.71], "Ru": [2.54, 2.56, 2.63]}, "guest_Voronoi_volume_A3": 14.6, "largest_move_of_the_host_A": 0.32, "guest_Bader_charge_e": -0.9, "guest_Hirshfeld_moment_muB": 0.0, "segregation_energy_eV": -0.03}}], "lowest_form": {"segregation_energy_eV": {"r²SCAN": -1.28, "PBEsol": -1.41, "RPBE": -1.2}, "agreement": "The methods agree on the sign. In r²SCAN, PBEsol and RPBE the interface binds the guest. They span 0.21 eV, or 15% of the largest."}, "cohesion": {"method": "The cell is parted between its two materials by 13 Å of vacuum, with a dipole correction, and relaxed. The change in the work of separation is the guest's energy on the faces less that in its lowest form at the interface (Rice and Wang's measure), so a positive one strengthens it and a negative one embrittles it. This is ideal brittle parting, with no plasticity, and it matters only as far as the guest gathers there. r²SCAN relaxed 2 of the potential's forms on the faces. The two materials stay joined at the cell's second interface.", "lab_check": "This sort missed its lab check, of the sign of a guest's effect on adhesion. With the guest in the lowest form that counted on either face, r²SCAN (in some cases r²SCAN+rVV10) had the right sign in 12 of 13 cases where it lowers a measured adhesion, and in 6 of 11 where it raises one (3 of 11 before we found values on oxides' faces unsound, and stopped counting them). With the guest kept on the wire's face those were 9 of 13 and 9 of 11. Most of the measurements are loose, and a bare face can be far more reactive than a real one.", "doubts": ["Some of these results are doubtful; see the notes after them."], "with_the_guest_on_the_face_of_the_wire": {"form": "1.8 Å beyond the outermost plane of the face of RuAl, with one Ru site left empty 2.5 Å away", "r²SCAN": {"site_without_the_guest": {"neighbours": "6 Al at a mean 2.58 Å and 4 Ru at a mean 2.98 Å"}, "guest_off_that_site_A": 2.51, "guest_to_neighbours_A": {"Al": [2.28], "Ru": [2.45]}, "largest_move_of_the_host_A": 0.15, "guest_Hirshfeld_moment_muB": 0.01, "change_in_work_function_eV": 0.06, "segregation_energy_eV": -4.69}, "PBEsol": {"guest_Hirshfeld_moment_muB": 0.0}, "RPBE": {"guest_Hirshfeld_moment_muB": 0.0}, "change_in_work_of_separation_eV_per_guest": {"r²SCAN": -3.41, "PBEsol": -2.98, "RPBE": -3.31}, "at_this_coverage": {"r²SCAN": {"J_m2": -0.43, "percent_of_the_clean_work": -9.0}}, "agreement": "The methods agree on the sign. In r²SCAN, PBEsol and RPBE it lowers the work of this parting, which isn't the easiest. They span 0.43 eV, or 13% of the largest."}, "with_the_guest_on_the_face_of_the_other_material": {"form": "1.9 Å beyond the outermost plane of the face of Ti, with one Ru site left empty on the other face", "r²SCAN": {"site_without_the_guest": {"neighbours": "6 Al at a mean 2.58 Å and 4 Ru at a mean 2.98 Å"}, "guest_to_neighbours_A": {"Ti": [2.5, 2.5, 2.5]}, "largest_move_of_the_host_A": 0.11, "guest_Hirshfeld_moment_muB": 0.15, "change_in_work_function_eV": 0.01, "segregation_energy_eV": -5.78}, "PBEsol": {"guest_Hirshfeld_moment_muB": 0.04}, "RPBE": {"guest_Hirshfeld_moment_muB": 0.1}, "change_in_work_of_separation_eV_per_guest": {"r²SCAN": -4.5, "PBEsol": -4.06, "RPBE": -4.33}, "at_this_coverage": {"r²SCAN": {"J_m2": -0.57, "percent_of_the_clean_work": -11.9}}, "agreement": "The methods agree on the sign. In r²SCAN, PBEsol and RPBE it lowers the work of separation of the interface. They span 0.44 eV, or 10% of the largest."}, "notes_on_the_results": {"doubts": ["In r²SCAN, PBEsol and RPBE, on the faces, the cell without the guest is magnetic, and the guest can change its moments.", "The clean RuAl parts more easily within itself, so this isn't where the joint would break, and its own atoms may also gain by staying on the other face."]}}, "structure": {"about": "The lowest form at the interface, relaxed in r²SCAN, in Å, from the guest outwards. The interface is normal to z.", "cell": [[8.948, 4.218, 0.0], [-2.983, 12.655, 0.0], [-0.149, -0.954, 22.234]], "atoms": "Cl 0.00 0.00 0.00; Ti 0.28 1.67 1.62; Ti 1.32 -1.20 1.61; Ti -1.47 -0.86 1.74; Ru -2.41 -0.01 -0.51; Al -0.99 -2.25 -0.88; Al -0.98 2.27 -0.91; Al -0.91 0.03 -2.94; Al 2.07 2.13 -0.92; Al 2.20 -2.08 -0.90; Ti -2.53 1.84 1.58; Al 2.10 0.03 -2.85; Ru 0.60 -2.09 -2.89; Ru 0.59 2.14 -2.91; Ru 3.63 0.03 -0.58; Ti 3.11 1.36 1.49; Ti -0.44 -3.55 1.60; Ti 1.53 0.53 3.80; Ru 0.66 -4.09 -0.57; Ti -1.27 0.83 3.91; Ru -2.37 -2.07 -2.88; Ru -2.39 2.12 -2.87; Ru 0.59 4.21 -0.66; Ti -0.14 -1.85 3.94; Ti -4.16 -0.50 1.52; Ti -0.95 4.14 1.35; Ti 3.99 -1.39 1.48; Al -3.90 -2.09 -0.87; Al -3.89 2.13 -0.83; Ti 1.95 3.92 1.39; Ti 2.35 -3.79 1.45; Ti -3.15 -3.22 1.58; Al -3.88 0.03 -2.85; Ru -2.42 -4.29 -0.55; Ru -2.40 4.29 -0.67; Ti 0.39 3.22 3.80; Ru 0.62 0.03 -4.97; Ru 3.60 -2.08 -2.92; Ru 3.59 2.13 -2.90; Al -0.88 -4.20 -2.85; Ti 2.66 -2.09 3.89; Ti -2.99 -1.61 3.90; Al -0.89 4.27 -2.89; Al 2.12 -4.19 -2.85; Al -0.88 -2.06 -5.02; Al -0.90 2.14 -5.02; Ru -2.40 0.03 -4.99; Al 2.10 4.25 -2.86; Ru 3.57 4.21 -0.61; Ru 3.64 -4.18 -0.64; Al 5.12 -2.13 -0.91; Ti -2.44 3.42 3.79; Ti -4.05 1.03 3.92; Ti 3.18 2.93 3.80; Ti 4.32 0.27 3.87; Al 2.11 -2.07 -5.02; Al 2.11 2.14 -5.02; Ti -3.86 4.30 1.36; Ti 1.02 -4.39 3.89; Ti -5.39 1.99 1.64; Ti -1.81 -4.18 3.92; Ru 3.60 0.03 -4.97; Ti 0.72 -6.04 1.64; Al -3.86 -4.19 -2.86; Al -0.82 -6.28 -0.85; Ti -2.16 -5.83 1.53; Al -3.85 4.25 -2.89; Ru -5.36 2.14 -2.85; Ti 0.15 1.49 6.29; Al -0.86 6.37 -0.80; Ti 1.31 -1.05 6.29; Ru 0.62 -4.18 -4.96; Ti -1.49 -0.82 6.33; Ru 0.61 4.26 -4.98; Ti 0.64 6.39 1.67; Al -3.87 -2.08 -5.02; Al -3.87 2.15 -5.00; Ti 5.20 -4.00 1.37; Al 2.10 6.34 -0.80; Ru -5.33 4.26 -0.67; Ru -2.36 -4.17 -4.96; Ru 0.63 -6.28 -2.86; Ru -2.37 4.26 -4.98; Ti -0.83 5.72 3.93; Ru 0.62 6.36 -2.84; Ti 2.96 1.29 6.24; Ti 2.05 5.49 3.92; Ti -2.67 1.70 6.35; Ti 3.83 -4.61 3.84; Al -0.88 0.04 -7.06; Al 5.10 -4.19 -2.88; Ti -0.37 -3.43 6.35; Ru -2.35 -6.30 -2.89; Al 2.11 0.04 -7.07; Ru 3.60 -4.18 -4.97; Ru 0.62 -2.07 -7.12; Al 5.10 -2.07 -5.02; Ti -5.28 3.63 3.81; Ru 0.61 2.15 -7.11; Ru 3.59 4.25 -4.97; Ti -1.03 4.05 6.25; Ti 1.83 3.84 6.28; Ti 4.11 -1.31 6.30; Ti -4.30 -0.61 6.31; Ti 2.42 -3.70 6.30; Ti -3.16 -3.18 6.30; Ru -2.37 -2.07 -7.12; Ru -2.38 2.14 -7.11; Ti -0.68 -6.72 3.89; Al -3.88 0.03 -7.07; Al -0.86 -6.28 -5.00; Al -0.87 6.37 -4.98; Ru 3.61 -2.07 -7.12; Al -0.87 -4.18 -7.06; Ru 3.59 2.14 -7.12; Al -0.88 4.26 -7.08; Ti -3.50 -6.52 3.86; Al 2.10 6.36 -4.98; Ru -5.35 4.26 -4.97; Al 2.12 -4.18 -7.06; Al 2.10 4.25 -7.07; Ti -3.89 4.28 6.26; Ti -5.49 1.91 6.38; Ti 1.59 0.63 8.59; Ti -2.04 -5.80 6.35; Ti 0.77 -6.07 6.40; Ti -0.11 -1.76 8.68; Ti -1.21 0.87 8.74; Ti 0.61 6.34 6.40; Ti 5.21 -3.95 6.26; Al -3.85 -4.18 -7.07; Ti 0.39 3.13 8.52; Al -3.85 4.26 -7.08; Ru -5.36 2.15 -7.10; Ru 0.61 0.04 -9.18; Ti 2.59 -2.10 8.60; Ti -2.86 -1.53 8.68; Ru -2.39 0.04 -9.17; Ti -2.51 3.34 8.51; Al -0.88 -2.06 -9.23; Ru 0.62 -6.29 -7.10; Al -0.88 2.15 -9.21; Ru 0.62 6.36 -7.09; Ti 4.34 0.35 8.56; Ti 3.27 2.90 8.60; Al 5.10 -4.18 -7.07; Al 2.12 -2.06 -9.24; Al 2.09 2.15 -9.24; Ti -4.08 1.05 8.80; Ru -2.36 -6.29 -7.11; Ti -1.89 -4.21 8.65; Ti 0.88 -4.49 8.68; Ru 3.60 0.04 -9.20; Ru 0.64 -4.17 -9.17; Ru 0.60 4.25 -9.21; Al -3.87 2.16 -9.19; Al -3.87 -2.07 -9.24; Ru -2.36 -4.17 -9.19; Ti 5.34 -2.38 8.60; Ru -2.36 4.27 -9.22; Ti -0.91 5.60 8.81; Ti 3.66 -4.72 8.64; Ti 1.98 5.43 8.82; Ru 3.63 -4.17 -9.18; Ti -5.42 3.52 8.56; Ru 3.57 4.25 -9.19; Al 5.11 -2.06 -9.24; Ru 0.43 1.16 10.75; Ti -0.79 -6.84 8.74; Ru 0.48 -3.01 10.73; Al -1.08 -0.89 11.08; Ru -2.55 1.18 10.82; Al -0.86 -6.28 -9.22; Al -0.86 6.37 -9.19; Al 1.94 -0.90 11.03; Ru 3.43 1.21 10.70; Al 2.11 6.37 -9.18; Ru -2.52 -2.99 10.73; Ru -5.33 4.27 -9.21; Al -1.03 3.30 10.97; Ru 3.47 -3.02 10.69; Al 1.92 3.31 11.01; Al -4.06 -0.89 11.06; Al 4.96 -0.89 11.02; Ru 0.49 5.43 10.84; Al -3.99 3.32 10.98; Al -0.96 -5.11 11.07; Al 2.02 -5.13 11.07; Ru 3.44 5.42 10.84; Ru 0.51 -7.20 10.81; Ru -2.48 -7.19 10.73; Al 2.01 7.53 11.03"}, "notes_on_the_results": {"doubts": ["Some forms at the interface were set aside, since their host stayed below the clean cell's energy without the guest. So that cell isn't its own lowest form.", "A form at the interface that relaxed about 1.0 eV lower isn't counted, since in it the host took a lower form of its own, whose gain isn't in that figure."]}, "run_times": ["relaxations with the learned potential PET-MAD, which propose the guest's sites, 3 runs (128 to 192 atoms): 47 to 725 s each on 16 vCPUs (AMD EPYC, Intel Xeon).", "r²SCAN relaxation, 14 runs (128 to 192 atoms): 93 to 2,299 s each on 8 vCPUs (AMD EPYC, Intel Xeon).", "r²SCAN single point, with a search for lower electronic states, in the DFT code, 2 runs (128 to 192 atoms): 162 to 1,565 s each on 16 vCPUs (AMD EPYC).", "r²SCAN single point, with a search for lower electronic states, in the DFT code, 2 runs (128 to 192 atoms): 33 to 59 s each on one H200.", "PBEsol stresses of the perfect crystal, for its lattice, in the DFT code (2 atoms): 5 s on 16 vCPUs (AMD EPYC).", "PBEsol single point, with a search for lower electronic states, in the DFT code, 6 runs (128 to 192 atoms): 22 to 59 s each on one H100.", "RPBE stresses of the perfect crystal, for its lattice, in the DFT code (2 atoms): 5 s on 16 vCPUs (AMD EPYC).", "RPBE single point, with a search for lower electronic states, in the DFT code (128 atoms): 18 s on one H200.", "RPBE single point, with a search for lower electronic states, in the DFT code, 5 runs (128 to 192 atoms): 21 to 51 s each on one H100.", "r²SCAN single point, with a search for lower electronic states, in the DFT code, 9 runs (192 atoms): 57 to 84 s each on one H100.", "PBEsol single point, with a search for lower electronic states, in the DFT code (192 atoms): 1,778 s on 16 vCPUs (Intel Xeon).", "RPBE single point, with a search for lower electronic states, in the DFT code (192 atoms): 605 s on 16 vCPUs (AMD EPYC).", "r²SCAN relaxation (192 atoms): 27 s on one H200.", "r²SCAN relaxation, 2 runs (192 atoms): 48 to 58 s each on one H100.", "r²SCAN relaxation (192 atoms): 1,300 s on 16 vCPUs (Intel Xeon)."]}